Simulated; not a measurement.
{"formula": "Ba7Ir12B12", "space_group": "R-3m", "property": "Bader charges", "method": {"name": "r²SCAN, with Bader's analysis of the density", "program": "our DFT code", "known_error": "In our tests on over 100 crystals, our DFT code's and VASP's mean charges of an element differed by 0.01 e in the median, and by about 0.3 e at most, in perchlorates, where our DFT code's match a calculation with all the electrons."}, "notes": ["Sites are numbered by element in the order of the structure's list, and are given only where an element's atoms differ by 0.05 e or more.", "A Bader charge is not an oxidation state: in a salt it's usually smaller, and in an alloy it also counts how the atoms share the space.", "Our own script averages the atoms' charges, and gives any maximum of the density on a bond between two like atoms of a non-metal or metalloid to those atoms.", "Electrons between the atoms, as in an electride, count as an atom's unless the density has a maximum there.", "The values leave out spin–orbit coupling.", "The remaining notes are on the crystal's structure and ground state.", "r²SCAN can give a metal moments that are too large, or that the real one lacks, and can choose the wrong order."], "caution": "The crystal's structure or ground state is in some doubt; see the notes after the results.", "values": {"mean_charges_e": {"Ba": 1.25, "Ir": -0.69, "B": -0.01}, "charges_of_unlike_sites_e": {"Ir1": -0.55, "Ir2": -0.84, "B1": -0.05, "B2": 0.04}, "mean_basin_volumes_Å3": {"Ba": 27.7, "Ir": 21.4, "B": 9.1}, "electrons_outside_the_atoms_per_formula_unit": 0.33}, "structure": {"cell": {"a": 15.334, "c": 8.385}, "sites": [["Ba", "3a", 0, 0, 0], ["Ba", "18h", 0.1014, 0.8986, 0.6909], ["Ir", "18g", 0.3305, 0, 0.5], ["Ir", "18h", 0.1266, 0.8734, 0.1378], ["B", "18f", 0.2272, 0, 0], ["B", "18f", 0.4404, 0, 0]], "relaxed_in": "r²SCAN", "starting_structure": "a measured one from the Crystallography Open Database"}, "ground_state": {"method": "r²SCAN", "program": "our DFT code", "energy_above_hull_meV_per_atom": 0, "magnetic_order": "ferromagnetic", "kind_of_order_is_decided_in_this_method": false}, "notes_on_the_results": {"notes": ["The density has maxima away from the nuclei, whose 0.33 electrons per formula unit belong to no atom.", "The remaining notes are on the crystal's structure and ground state.", "The magnetic order is undecided, since no order with opposed spins was tried."]}, "run_times": {"this_property": ["Our DFT code, r²SCAN single point with Bader charges (31 atoms, 175 k-points, spin-polarised): 2.8 min on 16 vCPUs (Intel Xeon)."]}}